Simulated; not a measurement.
{"formula": "Y2AuGa", "space_group": "P2_1/m", "property": "Mössbauer parameters", "of": {"nucleus": "197Au"}, "method": {"name": "r²SCAN", "program": "dft", "known_error": "Those of linear gold(I) were 11 to 38% too small, and those of square-planar gold(III) up to 1.9 mm/s off, most of all where the measured one is near zero."}, "notes": ["Spin–orbit coupling is left out, which can move the gradients at and beside Au. In our tests it moved some heavy elements' by next to nothing, and Bi's in Bi₂Se₃ by over half.", "The line was fitted to shifts from −1.47 to +2.45 mm/s, so one outside that range may be further off."], "structure": {"cell": {"a": 5.887, "b": 4.441, "c": 7.781, "beta": 109.65}, "sites": [["Y", "2e", 0.2159, 0.25, 0.4353], ["Y", "2e", 0.2222, 0.25, 0.9216], ["Au", "2e", 0.6507, 0.25, 0.2906], ["Ga", "2e", 0.6714, 0.25, 0.7918]], "relaxed_in": "r²SCAN", "starting_structure": "a calculated one from the Alexandria database"}, "values": {"sites": {"Au": {"isomer_shift_mm_per_s": null, "quadrupole_splitting_mm_per_s": 3.43, "Vzz_1e21_V_per_m2": 32.2, "asymmetry": 0.16, "Vzz_axis": "along c"}}}, "ground_state": {"method": "r²SCAN", "program": "dft", "energy_above_hull_meV_per_atom": 31, "magnetic_order": "none"}, "notes_on_the_results": {"notes": ["The parameters are for atoms at rest. Velocities are for the γ ray of 77.3 keV. The splitting has the sign of eQVzz, for the ground level's tabulated quadrupole moment Q of +547 mb (Stone, IAEA, INDC(NDS)-0833, 2021).", "At Au the isomer shift comes out as +6.25 mm/s.", "By Löwdin's projections in the DFT code, Au's d orbitals hold 9.52 electrons, and dxy + dx²−y² − (dxz + dyz)/2 − dz² is −0.03, with z along the axis of Vzz. These counts move charge from anions to cations, so they compare only between sites with like neighbours, and to about 0.03 electron. A positive imbalance makes Vzz more positive, but uneven p orbitals, which aren't counted, often outweigh it.", "The isomer shift is against a source in Pt, from the density at the nucleus by a straight line that is fitted to the measured shifts of 12 sites. It misses those by nearly a fifth of their range, so the shift isn't given as a value."]}, "run_times": {"this_property": ["r²SCAN single point with electric field gradients (8 atoms, 2,080 k-points): 62 s on 16 vCPUs (Intel Xeon).", "r²SCAN single point with electric field gradients on a coarser k-mesh as a check (8 atoms, 972 k-points): 89 s on 4 vCPUs (Intel Xeon).", "r²SCAN single point (8 atoms, 490 k-points): 13 s on 16 vCPUs (AMD EPYC).", "Together these used 26 vCPU-minutes."]}}